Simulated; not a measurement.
{"formula": "(C2H6OS)(CH2Cl2)", "space_group": "P-1", "property": "Bader charges", "method": {"name": "r²SCAN+rVV10, with Bader's analysis of the density", "program": "our DFT code", "known_error": "In our tests on over 100 crystals, our DFT code's and VASP's mean charges of an element differed by 0.01 e in the median, and by about 0.3 e at most, in perchlorates, where our DFT code's match a calculation with all the electrons."}, "notes": ["Sites are numbered by element in the order of the structure's list, and are given only where an element's atoms differ by 0.05 e or more.", "A Bader charge is not an oxidation state: in a salt it's usually smaller, and in an alloy it also counts how the atoms share the space.", "Our own script averages the atoms' charges, and gives any maximum of the density on a bond between two like atoms of a non-metal or metalloid to those atoms.", "The remaining notes are on the crystal's structure and ground state.", "In a crystal of molecules, the gap in r²SCAN+rVV10 was typically 35 to 45% narrower than by G₀W₀ in our tests."], "values": {"mean_charges_e": {"C": -0.08, "H": 0.1, "O": -1.35, "S": 1.32, "Cl": -0.26}, "charges_of_unlike_sites_e": {"C1": -0.22, "C2": 0.18, "C3": -0.2, "H1": 0.05, "H2": 0.12, "H3": 0.07, "H4": 0.17, "H5": 0.17, "H6": 0.06, "H7": 0.07, "H8": 0.09}, "mean_basin_volumes_Å3": {"C": 10.1, "H": 5.9, "O": 16.6, "S": 15.5, "Cl": 30.7}}, "structure": {"cell": {"a": 6.628, "b": 7.522, "c": 7.705, "alpha": 80.47, "beta": 79.09, "gamma": 65.64}, "sites": [["C", "2i", 0.0395, 0.4226, 0.2775], ["C", "2i", 0.2345, 0.0318, 0.8546], ["C", "2i", 0.4052, 0.47, 0.325], ["H", "2i", 0.0523, 0.44, 0.6619], ["H", "2i", 0.0568, 0.5963, 0.8131], ["H", "2i", 0.0837, 0.2973, 0.3781], ["H", "2i", 0.1136, 0.154, 0.9261], ["H", "2i", 0.2924, 0.8929, 0.9365], ["H", "2i", 0.2861, 0.605, 0.3804], ["H", "2i", 0.4355, 0.3439, 0.4248], ["H", "2i", 0.438, 0.5173, 0.7339], ["O", "2i", 0.2226, 0.6181, 0.0281], ["S", "2i", 0.2924, 0.429, 0.1484], ["Cl", "2i", 0.0965, 0.0045, 0.6891], ["Cl", "2i", 0.47, 0.0876, 0.7574]], "relaxed_in": "r²SCAN+rVV10", "starting_structure": "a measured one from the Crystallography Open Database"}, "ground_state": {"method": "r²SCAN+rVV10", "program": "our DFT code", "energy_above_hull_meV_per_atom": 179, "magnetic_order": "none"}, "notes_on_the_results": {"notes": ["The remaining notes are on the crystal's structure and ground state.", "Its volume ends 7% smaller than in the measured structure from which it began. The calculation leaves out thermal and zero-point expansion."]}, "run_times": {"this_property": ["Our DFT code, r²SCAN+rVV10 single point with Bader charges (30 atoms, 120 k-points): 17 s on 16 vCPUs (AMD EPYC)."]}}